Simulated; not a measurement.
{"formula": "Al2SbAs", "space_group": "P-4m2", "property": "a dopant's or impurity's charge states, levels and formation energy", "of": {"defect": "In on Al's site"}, "series": ["Guests on Al's site in Al2SbAs (P-4m2)", "In on Al's site in different crystals"], "results": {"r²SCAN+rVV10": {"method": {"name": "r²SCAN+rVV10 supercell at one k-point, searched from several starting structures in PBEsol, corrected for its size, and set against HSE06's band edges, with the energies of the states that are stable or nearly so from a larger supercell of 96 atoms at four k-points", "program": "VASP 6.6.1 for the supercells and the alignment of the band edges, and our DFT code for the host's permittivities, gap in HSE06 and competing phases, with our own scripts for the search, the relaxations and the size correction", "known_error": "As it's run here, against 16 measured levels of s and p elements on a site (12 in Si or Ge), this method was 0.09 eV off on average, or 7% of the gap (34% at worst), where guessing mid-gap is 31% off. That passed our mark. It gave no value for 2 more. The tests of the method as it's run here weren't blind: the calculation, and our rules for which values count, were refined after results on those cases had been seen, though nothing was fitted to them. Formation energies were checked only for 8 interstitial 3d metals in Si, and were 0.43 eV (16%) from measured ones on average, and mostly too low.", "formation_energies": "They are VASP's, all raised by 0.01 eV, which is our DFT code's difference from it on single points at a charge of 0, each with its own elements. That is because VASP's PAW files here are lighter."}, "values": {"host_band_gap_in_HSE06_eV": 1.33, "stable_charges": [0], "transition_levels": [], "formation_energy_with_fermi_level_at_valence_band_top_eV": {"0": 0.26}, "formation_energy_with_fermi_level_in_mid_gap_eV": 0.26, "growth_for_these_energies": {"favours_the_defect": "most", "chemical_potentials_from_elements_at_0_K_eV": {"In": -0.41, "Al": -0.48}, "in_equilibrium_with": ["the phases into which the crystal would decompose, in its place", "solid InSb from the Materials Project", "solid AlSb from the Materials Project"]}}, "bader_charges": {"method": "Bader's partition of r²SCAN+rVV10's density in our DFT code, on VASP's structures and spins, in units of e. They are usually much smaller than formal charges.", "by_the_cell's_charge": {"0": {"guest": 0.68, "atom_that_it_replaces": 1.99, "nearest_neighbours": [{"element": "Sb", "count": 2, "mean_charge": -1.58, "in_the_perfect_crystal": -1.91}, {"element": "As", "count": 2, "mean_charge": -1.77, "in_the_perfect_crystal": -2.06}]}}}, "second_code": {"method": "Our DFT code repeated the stable states in r²SCAN+rVV10 as single points on VASP's structures and spins, with its own PAW files and its own energies of the elements. It then searched each for a lower electronic state, with the spin free and the atoms held. The structures, the band edges, any change in a larger supercell and any hydrogen-like estimate are taken from the first calculation, so those aren't checked.", "formation_energy_from_the_elements_in_mid_gap": {"VASP_eV": 0.32, "dft_eV": 0.33, "difference_as_percent": 4.4}, "search_by_charge": {"0": "It found no state more than 0.05 eV lower."}}}, "HSE06": {"method": {"name": "HSE06 supercell at one k-point, with the atoms relaxed from where r²SCAN+rVV10 left them after a search in PBEsol, and corrected for its size, with r²SCAN+rVV10's changes of energy in a larger supercell of 96 atoms at four k-points", "program": "Our DFT code, after the semilocal runs in VASP 6.6.1, with our own scripts for the search, the relaxations and the size correction", "known_error": "As it's run here, against 18 measured levels of s and p elements on a site (13 in Si or Ge), this method was 0.08 eV off on average, or 9% of the gap (36% at worst), and mostly too high, where guessing mid-gap is 32% off. That passed our mark. The tests of the method as it's run here weren't blind: the calculation, and our rules for which values count, were refined after results on those cases had been seen, though nothing was fitted to them."}, "values": {"host_band_gap_eV": 1.34, "stable_charges": [0], "transition_levels": []}}, "DD-RSH-CAM": {"method": {"name": "DD-RSH-CAM supercell at one k-point, with the atoms relaxed from where r²SCAN+rVV10 left them after a search in PBEsol, and corrected for its size, with r²SCAN+rVV10's changes of energy in a larger supercell of 96 atoms at four k-points", "program": "Our DFT code, after the semilocal runs in VASP 6.6.1, with our own scripts for the search, the relaxations and the size correction", "known_error": "As it's run here, against 16 measured levels of s and p elements on a site (13 in Si or Ge), this method was 0.10 eV off on average, or 10% of the gap (42% at worst), and mostly too high, where guessing mid-gap is 31% off. That passed our mark. It gave no value for 2 more. The tests of the method as it's run here weren't blind: the calculation, and our rules for which values count, were refined after results on those cases had been seen, though nothing was fitted to them."}, "values": {"host_band_gap_eV": 1.42, "stable_charges": [0], "transition_levels": []}}}, "agreement": "The functionals r²SCAN+rVV10, HSE06 and DD-RSH-CAM agree that this defect stays neutral, with no donor or acceptor level. These results aren't independent: the hybrids start from r²SCAN+rVV10's structures and spins, or from each other's, and try no other charge, and r²SCAN+rVV10 takes HSE06's band edges.", "formation_energy_from_the_elements_in_mid_gap": {"about": "The guest comes from its element at 0 K, and any atom that it replaces returns to its own, so no compound limits their chemical potentials. The Fermi level is in the middle of HSE06's gap, and each method has its own lowest charge there. The elements have r²SCAN's structures and magnetic orders in each method, but for weak moments and moves worth under 0.05 eV, and any change that r²SCAN found in a larger supercell is added in each. Unless it's noted otherwise, the r²SCAN and rev-vdW-DF2 values are VASP's, shifted by our DFT code's difference from it on single points in r²SCAN. The HSE06 value comes from the same code and supercells as its levels, with no dispersion forces. The rev-vdW-DF2 value comes from single points in VASP on r²SCAN's structures and spins, at each charge within 0.5 eV of the lowest in r²SCAN. HSE06's and rev-vdW-DF2's formation energies haven't been checked against measurements.", "r²SCAN+rVV10": {"program": "VASP, shifted towards our DFT code", "charge": 0, "energy_eV": 0.33}, "HSE06": {"program": "our DFT code", "charge": 0, "energy_eV": 0.42, "by_charge_with_fermi_level_at_valence_band_top_eV": {"0": 0.42}}, "rev-vdW-DF2": {"program": "VASP, shifted towards our DFT code", "charge": 0, "energy_eV": 0.56}, "agreement": {"on_the_sign": "they agree", "spread_eV": 0.23, "spread_as_percent_of_the_mean_size": 53}}, "explaining_quantities": {"about": "These are for the first supercell, and the charges that came out stable, except those whose energy is only an estimate. Each functional relaxes from the last one's structure, and stops once it's predicted to gain under 8 meV more (16 in r²SCAN, after its first step), so distances may be a few hundredths of an Å off its own minimum, or still the last one's. One k-point can split bonds that should be equal, by as much as 6% for a soft centre in a narrow gap, and so a splitting of that size doesn't show a real distortion. A guest's move off its site may be false too. Orbitals are Kohn–Sham ones at the supercell's one k-point, which misses the band edges, and count from that functional's own valence-band top with no correction for the cell's charge, so they aren't transition levels. The nearest atoms needn't all be bonded.", "host_band_edges_on_r²SCAN+rVV10's_structure_with_the_mean_potentials_aligned": {"r²SCAN+rVV10": {"valence_band_top_eV": 0.0, "conduction_band_bottom_eV": 1.02}, "HSE06": {"valence_band_top_eV": -0.25, "conduction_band_bottom_eV": 1.08}}, "host_static_permittivity_in_r²SCAN_principal_values": [11.1, 11.1, 11.2], "r²SCAN+rVV10": {"moments_and_shares": "within VASP's atomic spheres", "nearest_atoms_of_the_replaced_atom_Å": {"As": [2.49, 2.5], "Sb": [2.63, 2.63]}, "by_charge": {"0": {"no_atom_moved_in_this_functional": true, "nearest_atoms_Å": {"As": [2.65, 2.65], "Sb": [2.75, 2.75]}, "guest_off_its_site_Å": 0.02, "largest_move_of_a_host_atom_Å": 0.15, "the_cell's_moment_μB": 0, "highest_filled_orbital": {"eV": -0.25, "percent_on_the_guest": 7}, "lowest_empty_orbital": {"eV": 1.48, "percent_on_the_guest": 4}}}}, "HSE06": {"moments_and_shares": "Hirshfeld's and Voronoi's, in our DFT code", "nearest_atoms_of_the_replaced_atom_Å": {"As": [2.5, 2.5], "Sb": [2.62, 2.62]}, "by_charge": {"0": {"nearest_atoms_Å": {"As": [2.64, 2.64], "Sb": [2.75, 2.75]}, "guest_off_its_site_Å": 0.01, "largest_move_of_a_host_atom_Å": 0.13, "the_cell's_moment_μB": 0, "highest_filled_orbital": {"eV": -0.29, "percent_on_the_guest": 6}, "lowest_empty_orbital": {"eV": 1.83, "percent_on_the_guest": 2}}}}, "DD-RSH-CAM": {"moments_and_shares": "Hirshfeld's and Voronoi's, in our DFT code", "nearest_atoms_of_the_replaced_atom_Å": {"As": [2.5, 2.5], "Sb": [2.62, 2.62]}, "by_charge": {"0": {"no_atom_moved_in_this_functional": true, "nearest_atoms_Å": {"As": [2.65, 2.66], "Sb": [2.75, 2.75]}, "guest_off_its_site_Å": 0.02, "largest_move_of_a_host_atom_Å": 0.15, "the_cell's_moment_μB": 0, "highest_filled_orbital": {"eV": -0.29, "percent_on_the_guest": 6}, "lowest_empty_orbital": {"eV": 1.9, "percent_on_the_guest": 2}}}}}, "structure": {"host": {"relaxed_in": "r²SCAN+rVV10", "relaxed_by": "our DFT code", "cell": {"a": 4.179, "c": 5.918}, "sites": [["Al", "2g", 0, 0.5, 0.2691], ["Sb", "1a", 0, 0, 0], ["As", "1c", 0.5, 0.5, 0.5]], "starting_structure": "an ordered model of a disordered alloy, made by putting other elements into a structure from the Materials Project or the Crystallography Open Database and relaxing it with the learned potential PET-OMat"}, "defect_in_r²SCAN+rVV10": {"supercell_vectors_Å": [[-4.179, -8.358, -5.918], [4.179, -8.358, 5.918], [-8.358, 4.179, 5.918]], "the_16_nearest_atoms_from_the_guest_by_charge_Å": {"0": [["As", 2.2, 0.0, 1.47], ["As", -2.21, 0.0, 1.46], ["Sb", -0.01, 2.19, -1.67], ["Sb", -0.01, -2.19, -1.66], ["Al", 2.11, 2.1, 2.77], ["Al", -2.11, -2.1, 2.77], ["Al", -2.12, 2.1, 2.77], ["Al", 2.11, -2.11, 2.77], ["Al", -0.01, 4.18, 0.03], ["Al", 0.0, -4.19, 0.03], ["Al", 4.21, 0.01, 0.04], ["Al", -4.22, -0.01, 0.01], ["Al", 2.11, 2.09, -3.2], ["Al", 2.1, -2.1, -3.2], ["Al", -2.12, 2.09, -3.21], ["Al", -2.12, -2.11, -3.21]]}}}, "notes": {"on all the methods": ["Charges from +2 to −2 were calculated, in a supercell of 48 atoms whose images lie 11.1 Å apart. There, at one mean-value k-point, away from Γ, VASP relaxed 23 defect structures with PBEsol, and then, with r²SCAN+rVV10, the best at each charge that the defect held. A relaxation stops, often at its first step in the second functional, once it is predicted to gain under 4 meV more in the first or 8 meV in the second (16 after its first step), and that gain is counted. One that runs out of steps may have up to 50 meV left. The size correction (after Kumagai and Oba) uses a static permittivity of 11.1 to 11.2 by axis. Of the structures in PBEsol, 4 began from random distortions, at a charge of 0. Where PBEsol left other forms near the best there, the lowest few were relaxed in r²SCAN+rVV10 too. That stage found no clearly lower state that is counted.", "An electron that might trap itself beside it wasn't sought.", "Only the nearest neighbours are listed, so longer bonds may be left out.", "Every value leaves out spin–orbit coupling, which in r²SCAN+rVV10 narrows the host's gap by 0.17 eV (17%).", "The host was relaxed with its symmetry kept. On a coarser k-mesh that both codes took, VASP's gap with the supercell's PAW files differs from our DFT code's in HSE06 by +0.025 eV (+1.9%), and in DD-RSH-CAM by +0.101 eV (+7.2%). The conduction-band bottom is set by our DFT code's gap, so depths below it from VASP's cells would change by as much against VASP's own.", "DD-RSH-CAM's share of exact exchange comes from the electronic permittivity in r²SCAN, and wasn't made self-consistent. Fitted to the screening in the random-phase approximation on r²SCAN's bands, its inverse range is 1.17 Å⁻¹.", "The search can still miss a lower structure. In 91 settled defects of a random sample, twelve further random starting structures at each charge that they held lowered the least energy at some Fermi level by over 0.1 eV in 11, in r²SCAN's first supercell. The median of those falls was 0.4 eV (17% of the gap), and the largest 1.9 eV. Counting unstable charges too, 27 of 424 states fell by over 0.1 eV. This record's values include no such further random structures.", "To scale any error here, 0.1 eV is 7.5% of this crystal's gap in HSE06. The tests and other runs of ours that the methods' notes cite mostly used earlier builds of the programs."], "on r²SCAN+rVV10": ["Aligned by the mean electrostatic potential, HSE06's valence-band top lies 0.25 eV below r²SCAN+rVV10's, and its conduction-band bottom 0.06 eV above r²SCAN+rVV10's, whose gap is 1.02 eV with the supercell's settings. Unless it is said below, a deep level stays put while those edges move, so its depth changes by that edge's shift.", "With r²SCAN+rVV10, VASP also relaxed the states that are stable or nearly so in a larger supercell, of 96 atoms whose images lie 14.5 Å apart, and corrected them likewise. That changed their energies by 0.00 eV at 0. In that cell they and the perfect crystal were last relaxed with four k-points in place of one, which by itself changed their energies by up to 0.01 eV. The results include those changes, while the structures are the first cell's. Any other charge takes the change of the nearest one that was repeated. Counting from the valence-band top, the first cell alone gave no level in the gap.", "The defect is neutral at every Fermi level, with no level in the gap.", "At a charge of 0, it has 2 As at 2.65 Å and 2 Sb at 2.75 Å, where Al had 2 As at 2.50 Å and 2 Sb at 2.63 Å.", "These energies put the crystal 37 meV per atom above its competing phases of other formulas, so it is taken as level with them, which narrows the chemical potentials' range or fixes them.", "The chemical potentials rest on energies at 0 K in r²SCAN+rVV10, by our DFT code, of the elements, the host and any competing phases, each relaxed within its symmetry and searched for lower magnetic states in small cells. Those phases were picked from lists of known and predicted crystals by earlier calculations and learned potentials' estimates, so one may have been missed. Unmeasured cells that seem to be only the host with a little of the guest weren't counted.", "The formation energy depends only on the difference between the two chemical potentials, and other pairs may give the same."], "on HSE06": ["Our DFT code then relaxed the perfect cell and one of the defect's structures in HSE06, on the same lattice but without dispersion forces. The perfect cell's atoms moved by up to 0.01 Å, which gained 0.01 eV, and the defect's structures were given the same moves beforehand. The valence-band top and the gap of 1.34 eV are HSE06's by our DFT code for the crystal's own cell, whose atoms were relaxed likewise, but on a k-mesh and with its symmetry kept. That widened the gap by 0.01 eV.", "At each structure's end our DFT code searched for a lower electronic state, with the net spin free. The atoms were held in that search, so it can miss a state that is lower only once they have moved. For the states that count it found none more than 0.03 eV lower.", "With r²SCAN+rVV10, VASP also relaxed the states that are stable or nearly so in a larger supercell, of 96 atoms whose images lie 14.5 Å apart, and corrected them likewise. That changed their energies by 0.00 eV at 0. In that cell they and the perfect crystal were last relaxed with four k-points in place of one, which by itself changed their energies by up to 0.01 eV. HSE06 wasn't run in that cell, and its energies at those charges are given the same changes. Any other charge takes the change of the nearest one that was repeated.", "The defect is neutral at every Fermi level, with no level found in the gap. No positive state was found to be stable in the gap. No negative state was found to be stable in the gap.", "Counting from the valence-band top, the study from r²SCAN+rVV10's energies, in HSE06's gap of 1.33 eV on r²SCAN's structure, has no level in the gap.", "At a charge of 0, it has 2 As at 2.64 Å and 2 Sb at 2.75 Å, where Al had 2 As at 2.50 Å and 2 Sb at 2.62 Å.", "The defect's own relaxation in HSE06 gained 0.00 eV at 0."], "on DD-RSH-CAM": ["Our DFT code then relaxed the perfect cell and one of the defect's structures in DD-RSH-CAM, on the same lattice but without dispersion forces. The perfect cell's atoms moved by up to 0.01 Å, which gained 0.00 eV, and the defect's structures were given the same moves beforehand. The valence-band top and the gap of 1.42 eV are DD-RSH-CAM's by our DFT code for the crystal's own cell, whose atoms were relaxed likewise, but on a k-mesh and with its symmetry kept. That widened the gap by 0.01 eV. DD-RSH-CAM's share of exact exchange falls from 100% at short range to 11% at long range, which is the inverse of the crystal's electronic permittivity, and is half way between at 0.4 Å.", "At each structure's end our DFT code searched for a lower electronic state, with the net spin free. The atoms were held in that search, so it can miss a state that is lower only once they have moved. For the states that count it found none more than 0.03 eV lower.", "With r²SCAN+rVV10, VASP also relaxed the states that are stable or nearly so in a larger supercell, of 96 atoms whose images lie 14.5 Å apart, and corrected them likewise. That changed their energies by 0.00 eV at 0. In that cell they and the perfect crystal were last relaxed with four k-points in place of one, which by itself changed their energies by up to 0.01 eV. DD-RSH-CAM wasn't run in that cell, and its energies at those charges are given the same changes. Any other charge takes the change of the nearest one that was repeated.", "The defect is neutral at every Fermi level, with no level found in the gap. No positive state was found to be stable in the gap. No negative state was found to be stable in the gap.", "Counting from the valence-band top, the study from r²SCAN+rVV10's energies, in HSE06's gap of 1.3 eV, has no level in the gap.", "At a charge of 0, it has 2 As at 2.65 Å and 2 Sb at 2.75 Å, where Al had 2 As at 2.50 Å and 2 Sb at 2.62 Å.", "The defect's own relaxation in DD-RSH-CAM gained 0.00 eV at 0."]}, "run_times": ["HSE06 single point, with a search for lower states, in our DFT code (48 atoms): 80 s on 8 vCPUs (AMD EPYC).", "HSE06 relaxation, with a search for lower states, in our DFT code, 2 runs (48 atoms): 55 to 113 s each on 8 vCPUs (AMD EPYC, Intel Xeon).", "HSE06 band edges of the host in our DFT code (4 atoms): 5 s on 16 vCPUs (AMD EPYC).", "HSE06 relaxation of the host's own cell in our DFT code (4 atoms): 9 s on 8 vCPUs (AMD EPYC).", "HSE06 band edges of the host in our DFT code (4 atoms): 7 s on 8 vCPUs (AMD EPYC).", "DD-RSH-CAM single point, with a search for lower states, in our DFT code (48 atoms): 116 s on 8 vCPUs (AMD EPYC).", "DD-RSH-CAM relaxation, with a search for lower states, in our DFT code, 2 runs (48 atoms): 111 to 118 s each on 8 vCPUs (AMD EPYC, Intel Xeon).", "DD-RSH-CAM band edges of the host in our DFT code (4 atoms): 6 s on 16 vCPUs (AMD EPYC).", "DD-RSH-CAM relaxation of the host's own cell in our DFT code (4 atoms): 16 s on 8 vCPUs (Intel Xeon).", "DD-RSH-CAM band edges of the host in our DFT code (4 atoms): 11 s on 8 vCPUs (AMD EPYC).", "HSE06 single point of a reference in our DFT code, 2 runs (1 atoms): 11 to 15 s each on 8 vCPUs (AMD EPYC).", "r²SCAN+rVV10 single point, with a search for lower states, in our DFT code, 2 runs (48 atoms): 30 to 33 s each on 8 vCPUs (AMD EPYC).", "r²SCAN+rVV10 single point of a reference in our DFT code, 2 runs (1 atoms): 3 to 4 s each on 8 vCPUs (AMD EPYC)."]}